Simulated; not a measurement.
{"formula": "In3AlN4", "space_group": "Cm", "property": "surface energy and band edges", "of": {"face": "(0 1 0)", "termination": "In3AlN4, with In3AlN4 at 1.71 Å beneath it as cut"}, "method": {"name": "r²SCAN on a slab, with HSE06 for the band edges that are marked so", "program": "dft", "known_error": "In our tests on ten faces, ionisation energies were on average 0.4 eV off in HSE06 and 0.8 in r²SCAN, and up to 1.1 and 1.7 too low (MgO), and seven faces' affinities 0.3 and 0.4 eV off on average, and up to 0.9 and 1.2; the surface energy is untested."}, "notes": ["The cut breaks 9.1 In–N (2.11 to 2.16 Å) and 3.0 Al–N (1.99 Å) bonds per nm², for the two new faces together.", "The slab is bare and stoichiometric. A learned potential (PET-OMat) chose its cut and starting positions, from which r²SCAN relaxed it, with its middle held. A reconstruction may have been missed."], "structure": {"cell": {"a": 12.596, "b": 3.421, "c": 5.952, "beta": 117.86}, "sites": [["In", "2a", 0, 0, 0], ["In", "2a", 0.2424, 0, 0.9055], ["In", "2a", 0.4867, 0, 0.4897], ["Al", "2a", 0.7442, 0, 0.4169], ["N", "2a", 0.1964, 0, 0.2227], ["N", "2a", 0.4326, 0, 0.0973], ["N", "2a", 0.6818, 0, 0.6555], ["N", "2a", 0.9157, 0, 0.5901]], "relaxed_in": "r²SCAN", "starting_structure": "an ordered model of a disordered alloy, made by putting other elements into a structure from the Materials Project or the Crystallography Open Database and relaxing it with the learned potential PET-OMat", "slab": {"atoms": 72, "thickness_A": 15.4, "surface_cell": {"a": 5.95, "b": 11.14, "gamma": 89.7}}}, "values": {"surface_energy_J_per_m2": 1.54, "ionisation_energy_eV": 5.39, "electron_affinity_eV": 4.66, "ionisation_energy_hse06_eV": 5.76, "electron_affinity_hse06_eV": 4.35, "gap_at_face_eV": 0.73, "tensile_surface_stress_averaged_over_directions_N_per_m": -0.3, "outer_atoms_move_out_from_slab_middle_A": {"N": {"least": -0.29, "greatest": 0.25}, "Al": -0.44, "In": {"least": -0.18, "greatest": -0.07}}}, "ground_state": {"method": "r²SCAN", "program": "dft", "energy_above_hull_meV_per_atom": 69, "magnetic_order": "none"}, "notes_on_the_results": {"notes": ["The remaining notes are on the crystal's structure and ground state.", "At its size, the gap in r²SCAN is typically 20 to 40% too narrow, by our tests, and can be under half the real one."]}, "run_times": {"this_property": ["The learned potential PET-OMat, first guess at the structure, which DFT may not use (8 atoms): 9 s on 4 vCPUs (AMD EPYC).", "The learned potential PET-OMat, screening and relaxations of candidate slabs, 5 runs (at most 128 atoms): from 29 s (1 face) to 4.2 min (14 faces) on 16 vCPUs, summing to 7.6 min.", "r²SCAN relaxation in a fixed cell, 11 runs (cell with vacuum): from 21 s (24 atoms, 28 k-points, 4 steps) to 5.2 min (64 atoms, 36 k-points, 12 steps) on 16 vCPUs (AMD EPYC), summing to 13 min.", "r²SCAN single point, 25 runs: from 12 s (16 atoms, 175 k-points) to 3.2 min (64 atoms, 72 k-points, cell with vacuum) on 16 vCPUs (AMD EPYC), summing to 27 min.", "r²SCAN single point, 4 runs (8 atoms): from 18 s to 20 s (both of those: 315 k-points) on 4 vCPUs (AMD EPYC), summing to 76 s.", "r²SCAN single point with band energies (72 atoms, 15 k-points, bands at 22 k-points, cell with vacuum): 81 s on 16 vCPUs (AMD EPYC).", "r²SCAN single point with band energies, 2 runs (8 atoms, bands at 1 k-point): 9 s (135 k-points) and 12 s (225 k-points) on 4 vCPUs (AMD EPYC).", "HSE06 single point (8 atoms, 135 k-points): 15 s on 16 vCPUs (Intel Xeon).", "HSE06 single point, 4 runs (cell with vacuum): from 6.7 min (48 atoms, 6 k-points) to 36 min (48 atoms, 12 k-points) on 16 vCPUs (AMD EPYC), summing to 64 min.", "Together these used 30 vCPU-hours.", "These runs were for 5 cuts of its faces together."]}}